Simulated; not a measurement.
{"material": "amorphous Ga₂₄Sb₉Se₆₇", "nominal_atomic_percent": {"Ga": 24.0, "Sb": 9.0, "Se": 67.0}, "how_its_cells_were_made": "A learned potential (a NEP) cooled 6 melts of about 100 atoms (starting temperature 1200 K) at 0.7 K/ps, under 0.3 GPa, and another, PET-MAD, annealed them. VASP, in r²SCAN+rVV10 without spin, then relaxed each glass's atoms and volume at 0 K. The melts were cooled under a load, which was chosen to bring six trial glasses near their measured densities. So fast a quench leaves more disorder than a real glass has, and the composition may really crystallise or unmix.", "cells": 6, "density": {"method": "The volume that VASP's r²SCAN+rVV10 gave after the learned potential's quench.", "known_error": "It was about 4% under the measured density in 32 chalcogenide glasses and films.", "g_per_cm3": 4.79}, "thermal_conductivity": {"method": "Calculated by the harmonic theory of Allen and Feldman, in r²SCAN+rVV10 without spin, by our plane-wave PAW DFT code. That relaxed each cell's atoms again at its volume, to 0.003 eV/Å, and found its force constants by perturbation theory, at 420 eV and Γ. They were interpolated to 4×4×4 wavevectors, with the long-ranged forces of the Born charges. Those forces are left out in cells 1, 3, 4, 5 and 6, where the filled and empty levels at that k-point, which may be a defect's, lie within 0.5 eV, and the levels there are smeared by 0.05 eV. A mode's diffusivity sums its couplings to the others by the heat flux, and we gave that sum's delta function a Gaussian's standard deviation of 0.38 to 0.42 meV, which is four spacings of the lower half of the modes. The modes have Bose–Einstein statistics, and the structure is frozen at every temperature. Anharmonicity, the long free paths of sound waves, any electrons' heat and a film's interfaces are left out.", "known_error": "It usually reads low, and it failed its check on changes. For about 35 chalcogenide glasses and films at room temperature, it gave a median of about 0.75 of the measured value, and 0.6 to 1.15 for eight in ten. Most bulk selenides read about 0.7, as did Ge₂Sb₂Te₅, the best-measured film, while one laboratory's films and two Te-rich glasses mostly read high. It followed the changes among bulk Ge–Ga–Se glasses, but among like tellurides it did worse than assuming none. Other temperatures are unchecked, and many such glasses soften or crystallise below 600 K.", "numerical_tests": "In tests on about ten chalcogenide cells, another k-point moved the value at 300 K by up to 4%, and the recommended 500 eV by about 1% at most. Leaving out the Born charges' forces lowered it by 2 to 6%. VASP's force constants, with our own sum, gave 7% more in one cell. Twice the atoms moved GeSe₂'s by −1 ± 3%.", "at_300_k_w_per_m_k": 0.169, "its_standard_error_over_the_cells": 0.005, "by_cell_at_300_k_w_per_m_k": {"1": 0.169, "2": 0.154, "3": 0.162, "4": 0.186, "5": 0.164, "6": 0.18}, "thermal_diffusivity_at_300_k_mm2_per_s": 0.12, "by_temperature_w_per_m_k": {"100 K": 0.151, "150 K": 0.162, "200 K": 0.166, "250 K": 0.168, "300 K": 0.169, "400 K": 0.171, "500 K": 0.171, "600 K": 0.172}}, "minimum_thermal_conductivity": {"method": "Cahill and Pohl's formula, for comparison, with the speeds of sound from Voigt's averages of VASP's r²SCAN+rVV10 elastic constants. For those a learned potential proposed how the ions follow a strain.", "known_error": "It reads high. For about 35 chalcogenides, the value at 300 K was a median 1.3 times the measured one, and 1.1 to 2.1 for eight in ten. Such cells' Young's moduli average about 14% under the measured ones, so the speeds are probably a little low.", "longitudinal_and_transverse_speeds_km_per_s": [2.57, 1.41], "at_300_k_w_per_m_k": 0.32, "at_high_temperature_w_per_m_k": 0.33}, "thermodynamics": {"method": "Our harmonic sums over the same r²SCAN+rVV10 modes of our DFT code, at constant volume.", "known_error": "They weren't checked against measurements. They leave out anharmonicity, expansion, the glass transition and the configurational entropy.", "heat_capacity_j_per_g_k": {"100 K": 0.217, "150 K": 0.258, "200 K": 0.278, "250 K": 0.289, "300 K": 0.295, "400 K": 0.301, "500 K": 0.304, "600 K": 0.306}, "vibrational_entropy_at_300_k_j_per_k_and_mole_of_atoms": 40.6, "zero_point_energy_mev_per_atom": 26.3}, "vibrations": {"method": "Our sums over the same harmonic r²SCAN+rVV10 modes and Allen–Feldman diffusivities of our DFT code, with the cells pooled. A participation ratio is 1 where all atoms share a mode's energy equally.", "known_error": "They weren't checked against measurements. In four cells of various glasses, VASP's wavenumbers agreed within about 5 cm⁻¹ (root mean square). So small a cell describes the lowest band poorly, and overstates a localised mode's participation ratio.", "columns": ["per cent of the modes", "their mean diffusivity in mm²/s", "per cent of the conductivity at 300 K", "their mean participation ratio at Γ", "per cent of the infrared intensity at Γ, by the Born charges of cell 2"], "by_wavenumber_per_cm": {"0 to 20": [1.7, 0.561, 8.3, 0.29, 0.1], "20 to 40": [7.0, 0.321, 19.5, 0.42, 1.0], "40 to 60": [10.0, 0.236, 20.6, 0.46, 2.6], "60 to 80": [11.8, 0.177, 18.1, 0.48, 3.2], "80 to 100": [10.9, 0.138, 12.9, 0.47, 3.0], "100 to 120": [8.6, 0.099, 7.2, 0.4, 3.4], "120 to 140": [4.6, 0.053, 2.1, 0.24, 4.6], "140 to 160": [2.7, 0.02, 0.4, 0.1, 4.0], "160 to 180": [6.0, 0.037, 1.8, 0.18, 8.8], "180 to 200": [7.3, 0.041, 2.4, 0.23, 9.2], "200 to 220": [6.7, 0.037, 2.0, 0.19, 17.1], "220 to 240": [6.8, 0.033, 1.8, 0.18, 14.4], "240 to 260": [6.6, 0.028, 1.4, 0.16, 9.2], "260 to 280": [5.6, 0.024, 1.0, 0.13, 9.9], "280 to 300": [3.2, 0.013, 0.3, 0.08, 6.0], "300 to 320": [0.7, 0.004, 0.0, 0.04, 2.7], "320 to 340": [0.1, 0.002, 0.0, 0.02, 0.7]}}, "run_times": ["r²SCAN+rVV10 relaxation, perturbation theory and Allen–Feldman sums in our DFT code, 5 runs (97 to 103 atoms): 3,014 to 4,078 s each on 16 vCPUs (AMD EPYC).", "r²SCAN+rVV10 relaxation, perturbation theory with a field and Allen–Feldman sums in our DFT code (103 atoms): 3,547 s on 16 vCPUs (AMD EPYC)."]}